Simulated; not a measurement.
{"series": "HfO2 with n C on cation sites, in a cell of 32 formula units, stress-free", "what_changes": "the number n", "about": "These values are gathered from the members' own records, and the series may have further members that aren't given here. A pair of members is compared in the methods that have both. The methods disagree on it if two put it in opposite orders, each by more than any stated margin, and it's otherwise too close to tell if one is within that margin. Signs are counted likewise. A percentage is null where the mean size is within the margin. Agreement between methods doesn't show that they're right.", "quantities": [{"quantity": "the monoclinic (P2₁/c) phase's energy over the polar phase's, in meV per formula unit", "methods_and_checks": ["DFT, from structures that the learned potential PET-MAD proposed. Each semilocal functional has its own relaxations, and any other method is a single point on those of r²SCAN+rVV10. The nearest checks against measurements follow, for r²SCAN+rVV10. The tetragonal phase's energy over the monoclinic's at 0 K, against the heats of that change in hot HfO2 and ZrO2: 28% too high on 2 values (mark 30%); the change is 98% off. This missed our marks. Whether the dopants with which one lab found a high remanent polarisation (Y, La, Sr, Ba, Nd, Sm and Er) favour polar over monoclinic HfO2, at 6.25%, more than those with a low one (Al, Ga, In, Mg, Co and Ni): 42 of 42 pairs go the right way. This met our marks. The order within either group wasn't tested. Which way HfO2's phases move with more Y, Sr, Ba, Mg or Ce, against experiment: 5 of 6 go the right way. This met our marks. The wrong one is Mg's."], "members": [{"member": "n = 0 (Hf32O64)", "r²SCAN+rVV10": -44.2, "r²SCAN": -61.7, "PBEsol": -60.8, "LDA": -49.6, "HSE06": -69.3, "RPA@r²SCAN": -45.1}, {"member": "n = 1 (Hf31CO64)", "r²SCAN+rVV10": -45.9, "r²SCAN": -63.6, "PBEsol": -62.1, "LDA": -50.6, "HSE06": -73.5}, {"member": "n = 2 (Hf30C2O64)", "r²SCAN+rVV10": -47.1, "r²SCAN": -64.4, "PBEsol": -62.3, "LDA": -50.9, "HSE06": -75.7}, {"member": "n = 4 (Hf28C4O64)", "note": "No value, as the polar phase relaxed to a structure nearer to the tetragonal phase."}], "agreement": {"margin": 2.0, "all methods": {"on_each_member's_sign": {"agree": 3, "disagree": 0}, "on_each_pair's_order": {"agree": 0, "disagree": 0, "too_close_to_tell": 3}}, "r²SCAN against r²SCAN+rVV10": {"on_each_member's_sign": {"agree": 3, "disagree": 0}, "on_each_pair's_order": {"agree": 1, "disagree": 0, "too_close_to_tell": 2}, "mean_difference": -17.5, "mean_absolute_difference_as_percent_of_the_mean_size": 38.3, "mean_absolute_difference_in_changes_between_members_as_percent_of_their_mean_size": null}, "PBEsol against r²SCAN+rVV10": {"on_each_member's_sign": {"agree": 3, "disagree": 0}, "on_each_pair's_order": {"agree": 0, "disagree": 0, "too_close_to_tell": 3}, "mean_difference": -16.0, "mean_absolute_difference_as_percent_of_the_mean_size": 35.0, "mean_absolute_difference_in_changes_between_members_as_percent_of_their_mean_size": null}, "LDA against r²SCAN+rVV10": {"on_each_member's_sign": {"agree": 3, "disagree": 0}, "on_each_pair's_order": {"agree": 0, "disagree": 0, "too_close_to_tell": 3}, "mean_difference": -4.63, "mean_absolute_difference_as_percent_of_the_mean_size": 10.1, "mean_absolute_difference_in_changes_between_members_as_percent_of_their_mean_size": null}, "HSE06 against r²SCAN+rVV10": {"on_each_member's_sign": {"agree": 3, "disagree": 0}, "on_each_pair's_order": {"agree": 1, "disagree": 0, "too_close_to_tell": 2}, "mean_difference": -27.1, "mean_absolute_difference_as_percent_of_the_mean_size": 59.3, "mean_absolute_difference_in_changes_between_members_as_percent_of_their_mean_size": null}}}, {"quantity": "the tetragonal (P4₂/nmc) phase's energy over the polar phase's, in meV per formula unit", "methods_and_checks": ["DFT, from structures that the learned potential PET-MAD proposed. Each semilocal functional has its own relaxations, and any other method is a single point on those of r²SCAN+rVV10. The nearest checks against measurements follow, for r²SCAN+rVV10. The tetragonal phase's energy over the monoclinic's at 0 K, against the heats of that change in hot HfO2 and ZrO2: 28% too high on 2 values (mark 30%); the change is 98% off. This missed our marks. Whether the dopants with which one lab found a high remanent polarisation (Y, La, Sr, Ba, Nd, Sm and Er) favour polar over monoclinic HfO2, at 6.25%, more than those with a low one (Al, Ga, In, Mg, Co and Ni): 42 of 42 pairs go the right way. This met our marks. The order within either group wasn't tested. Which way HfO2's phases move with more Y, Sr, Ba, Mg or Ce, against experiment: 5 of 6 go the right way. This met our marks. The wrong one is Mg's."], "members": [{"member": "n = 0 (Hf32O64)", "r²SCAN+rVV10": 81.3, "PBEsol": 75.3, "LDA": 68.3, "HSE06": 77.2, "RPA@r²SCAN": 74.4}, {"member": "n = 1 (Hf31CO64)", "note": "Its own record lists a doubt. The cell that is listed as tetragonal is so only on average. It has distorted with the cell's own period, and only 52% of the Hf and Zr that could have eight bonds keep them. An undistorted tetragonal phase would lie higher.", "r²SCAN+rVV10": 53.9, "r²SCAN": 52.3, "PBEsol": 49.4, "LDA": 47.6, "HSE06": 47.7}, {"member": "n = 2 (Hf30C2O64)", "note": "Its own record lists a doubt. The cell that is listed as tetragonal is so only on average. It has distorted with the cell's own period, and only 30% of the Hf and Zr that could have eight bonds keep them. An undistorted tetragonal phase would lie higher.", "r²SCAN+rVV10": 24.3, "r²SCAN": 23.8, "PBEsol": 26.1, "LDA": 24.5, "HSE06": 21.4}, {"member": "n = 4 (Hf28C4O64)", "note": "No value, as the polar phase relaxed to a structure nearer to the tetragonal phase."}]}, {"quantity": "the polar phase's gap, in eV", "methods_and_checks": ["DFT, from structures that the learned potential PET-MAD proposed. Each semilocal functional has its own relaxations, and any other method is a single point on those of r²SCAN+rVV10. The gap counts a defect's level. The nearest checks against measurements follow. The HSE06 gap, against a film of Hf0.5Zr0.5O2: 6% too high on 1 value (mark 10%). This met our marks."], "members": [{"member": "n = 0 (Hf32O64)", "r²SCAN+rVV10": 4.98, "r²SCAN": 4.98, "PBEsol": 4.38, "LDA": 4.37, "HSE06": 6.14, "G₀W₀@r²SCAN": 6.47}, {"member": "n = 1 (Hf31CO64)", "r²SCAN+rVV10": 4.38, "r²SCAN": 4.42, "PBEsol": 3.82, "LDA": 3.73, "HSE06": 5.54}, {"member": "n = 2 (Hf30C2O64)", "r²SCAN+rVV10": 4.44, "r²SCAN": 4.49, "PBEsol": 3.87, "LDA": 3.79, "HSE06": 5.61}, {"member": "n = 4 (Hf28C4O64)", "note": "No value, as the polar phase relaxed to a structure nearer to the tetragonal phase."}], "agreement": {"margin": 0.03, "all methods": {"on_each_member's_sign": {"agree": 3, "disagree": 0}, "on_each_pair's_order": {"agree": 3, "disagree": 0}}, "r²SCAN against r²SCAN+rVV10": {"on_each_member's_sign": {"agree": 3, "disagree": 0}, "on_each_pair's_order": {"agree": 3, "disagree": 0}, "mean_difference": 0.03, "mean_absolute_difference_as_percent_of_the_mean_size": 0.7, "mean_absolute_difference_in_changes_between_members_as_percent_of_their_mean_size": 8.3}, "PBEsol against r²SCAN+rVV10": {"on_each_member's_sign": {"agree": 3, "disagree": 0}, "on_each_pair's_order": {"agree": 3, "disagree": 0}, "mean_difference": -0.577, "mean_absolute_difference_as_percent_of_the_mean_size": 12.5, "mean_absolute_difference_in_changes_between_members_as_percent_of_their_mean_size": 6.7}, "LDA against r²SCAN+rVV10": {"on_each_member's_sign": {"agree": 3, "disagree": 0}, "on_each_pair's_order": {"agree": 3, "disagree": 0}, "mean_difference": -0.637, "mean_absolute_difference_as_percent_of_the_mean_size": 13.8, "mean_absolute_difference_in_changes_between_members_as_percent_of_their_mean_size": 6.7}, "HSE06 against r²SCAN+rVV10": {"on_each_member's_sign": {"agree": 3, "disagree": 0}, "on_each_pair's_order": {"agree": 3, "disagree": 0}, "mean_difference": 1.16, "mean_absolute_difference_as_percent_of_the_mean_size": 25.3, "mean_absolute_difference_in_changes_between_members_as_percent_of_their_mean_size": 1.7}}}, {"quantity": "the barrier to uniform reversal by the tetragonal structure, in meV per formula unit", "methods_and_checks": ["DFT, from structures that the learned potential PET-MAD proposed. Each semilocal functional has its own relaxations, and any other method is a single point on those of r²SCAN+rVV10. A barrier is its top over the starting state, so it leaves out the larger climb from any lower structure on the way. Barriers have no measured values. The nearest checks against measurements follow, for r²SCAN+rVV10. The steepest slope of a uniform reversal's energy against its polarisation, on the route where it's least, against the coercive fields along c of (111) HfO2 films with Ce, Y or Zr: 7.7 times as large on 5 values (mark 50%). This missed our marks. Films switch by nuclei and moving walls."], "members": [{"member": "n = 0 (Hf32O64)", "r²SCAN+rVV10": 85.6, "r²SCAN": 84.6, "PBEsol": 79.8, "LDA": 78.9, "HSE06": 80.2, "RPA@r²SCAN": 83.9}, {"member": "n = 1 (Hf31CO64)", "r²SCAN+rVV10": 105.4, "r²SCAN": 104.1, "PBEsol": 96.4, "LDA": 96.2, "HSE06": 99.0}, {"member": "n = 2 (Hf30C2O64)", "r²SCAN+rVV10": 113.3, "r²SCAN": 109.1, "PBEsol": 105.3, "LDA": 108.7, "HSE06": 103.7}, {"member": "n = 4 (Hf28C4O64)", "note": "No value, as the polar phase relaxed to a structure nearer to the tetragonal phase."}], "agreement": {"margin": 2.0, "all methods": {"on_each_member's_sign": {"agree": 3, "disagree": 0}, "on_each_pair's_order": {"agree": 3, "disagree": 0}}, "r²SCAN against r²SCAN+rVV10": {"on_each_member's_sign": {"agree": 3, "disagree": 0}, "on_each_pair's_order": {"agree": 3, "disagree": 0}, "mean_difference": -2.17, "mean_absolute_difference_as_percent_of_the_mean_size": 2.1, "mean_absolute_difference_in_changes_between_members_as_percent_of_their_mean_size": 11.6}, "PBEsol against r²SCAN+rVV10": {"on_each_member's_sign": {"agree": 3, "disagree": 0}, "on_each_pair's_order": {"agree": 3, "disagree": 0}, "mean_difference": -7.6, "mean_absolute_difference_as_percent_of_the_mean_size": 7.5, "mean_absolute_difference_in_changes_between_members_as_percent_of_their_mean_size": 11.6}, "LDA against r²SCAN+rVV10": {"on_each_member's_sign": {"agree": 3, "disagree": 0}, "on_each_pair's_order": {"agree": 3, "disagree": 0}, "mean_difference": -6.83, "mean_absolute_difference_as_percent_of_the_mean_size": 6.7, "mean_absolute_difference_in_changes_between_members_as_percent_of_their_mean_size": 16.6}, "HSE06 against r²SCAN+rVV10": {"on_each_member's_sign": {"agree": 3, "disagree": 0}, "on_each_pair's_order": {"agree": 3, "disagree": 0}, "mean_difference": -7.13, "mean_absolute_difference_as_percent_of_the_mean_size": 7.0, "mean_absolute_difference_in_changes_between_members_as_percent_of_their_mean_size": 15.2}}}, {"quantity": "the barrier to uniform reversal across the cation planes, in meV per formula unit", "methods_and_checks": ["DFT, from structures that the learned potential PET-MAD proposed. Each semilocal functional has its own relaxations, and any other method is a single point on those of r²SCAN+rVV10. A barrier is its top over the starting state, so it leaves out the larger climb from any lower structure on the way. Barriers have no measured values. The nearest checks against measurements follow, for r²SCAN+rVV10. The steepest slope of a uniform reversal's energy against its polarisation, on the route where it's least, against the coercive fields along c of (111) HfO2 films with Ce, Y or Zr: 7.7 times as large on 5 values (mark 50%). This missed our marks. Films switch by nuclei and moving walls."], "members": [{"member": "n = 0 (Hf32O64)", "r²SCAN+rVV10": 167.7, "r²SCAN": 182.0, "PBEsol": 170.5, "LDA": 166.2, "HSE06": 200.1, "RPA@r²SCAN": 180.2}, {"member": "n = 1 (Hf31CO64)", "note": "Its own record lists a doubt. In LDA the band across the cation planes settled on another way than in r²SCAN+rVV10, so its top (170.4 meV per formula unit) isn't counted as this route's barrier.", "r²SCAN+rVV10": 224.2, "r²SCAN": 233.5, "PBEsol": 226.2, "HSE06": 256.2}, {"member": "n = 2 (Hf30C2O64)", "note": "Its own record lists a doubt. In PBEsol the band across the cation planes settled on another way than in r²SCAN+rVV10, so its top (153.9 meV per formula unit) isn't counted as this route's barrier. In LDA the band across the cation planes settled on another way than in r²SCAN+rVV10, so its top (156.5 meV per formula unit) isn't counted as this route's barrier.", "r²SCAN+rVV10": 256.0, "r²SCAN": 260.7, "HSE06": 285.8}, {"member": "n = 4 (Hf28C4O64)", "note": "No value, as the polar phase relaxed to a structure nearer to the tetragonal phase."}], "agreement": {"margin": 2.0, "all methods": {"on_each_member's_sign": {"agree": 3, "disagree": 0}, "on_each_pair's_order": {"agree": 3, "disagree": 0}}, "r²SCAN against r²SCAN+rVV10": {"on_each_member's_sign": {"agree": 3, "disagree": 0}, "on_each_pair's_order": {"agree": 3, "disagree": 0}, "mean_difference": 9.43, "mean_absolute_difference_as_percent_of_the_mean_size": 4.4, "mean_absolute_difference_in_changes_between_members_as_percent_of_their_mean_size": 10.9}, "HSE06 against r²SCAN+rVV10": {"on_each_member's_sign": {"agree": 3, "disagree": 0}, "on_each_pair's_order": {"agree": 3, "disagree": 0}, "mean_difference": 31.4, "mean_absolute_difference_as_percent_of_the_mean_size": 14.5, "mean_absolute_difference_in_changes_between_members_as_percent_of_their_mean_size": 2.9}, "PBEsol against r²SCAN+rVV10": {"on_each_member's_sign": {"agree": 2, "disagree": 0}, "on_each_pair's_order": {"agree": 1, "disagree": 0}, "mean_difference": 2.4, "mean_absolute_difference_as_percent_of_the_mean_size": 1.2, "mean_absolute_difference_in_changes_between_members_as_percent_of_their_mean_size": 1.4}}}, {"quantity": "the barrier on the lowest free path found, in meV per formula unit", "methods_and_checks": ["DFT, from structures that the learned potential PET-MAD proposed. Each semilocal functional has its own relaxations, and any other method is a single point on those of r²SCAN+rVV10. A barrier is its top over the starting state, so it leaves out the larger climb from any lower structure on the way. On a free path the rows of atoms needn't reverse in step, so its barrier depends on the cell's size. The main method is r²SCAN+rVV10. The other methods have only the saddle that is highest in the main one. Barriers have no measured values. The nearest checks against measurements follow, for r²SCAN+rVV10. The steepest slope of a uniform reversal's energy against its polarisation, on the route where it's least, against the coercive fields along c of (111) HfO2 films with Ce, Y or Zr: 7.7 times as large on 5 values (mark 50%). This missed our marks. Films switch by nuclei and moving walls."], "members": [{"member": "n = 0 (Hf32O64)", "r²SCAN+rVV10": 60.9, "r²SCAN": 65.4, "PBEsol": 60.0, "LDA": 59.7}, {"member": "n = 1 (Hf31CO64)", "r²SCAN+rVV10": 70.0, "r²SCAN": 72.5, "PBEsol": 71.5, "LDA": 75.0}, {"member": "n = 2 (Hf30C2O64)", "note": "Not every route had a reversed state to search towards. Its own record lists a doubt. On the free path HSE06 has only a point at the r²SCAN+rVV10 top, and is much lower there. Its own top may lie elsewhere on that path and be higher.", "r²SCAN+rVV10": 53.7, "r²SCAN": 37.6, "PBEsol": 36.5, "LDA": 51.2, "HSE06": 35.7}, {"member": "n = 4 (Hf28C4O64)", "note": "No value, as the polar phase relaxed to a structure nearer to the tetragonal phase."}]}, {"quantity": "the polarisation that reverses by the tetragonal structure, in μC/cm²", "methods_and_checks": ["DFT, from structures that the learned potential PET-MAD proposed. Each semilocal functional has its own relaxations, and any other method is a single point on those of r²SCAN+rVV10. The nearest checks against measurements follow, for r²SCAN+rVV10. The polarisation by the tetragonal route, against spontaneous ones inferred from Y-doped HfO2 films: 12% off on 3 values (mark 20%). This met our marks. That polarisation, against √3 times the remanent one of (111) HfO2 films with Ce, Y or Zr: 2.1 times as large on 5 values (mark 20%); the changes are 46% off; 2 of 2 go the right way. This missed our marks. A remanent value counts only the part of a film that is polar and switches."], "members": [{"member": "n = 0 (Hf32O64)", "r²SCAN+rVV10": 53.9, "r²SCAN": 52.2, "PBEsol": 54.4, "LDA": 56.9}, {"member": "n = 1 (Hf31CO64)", "r²SCAN+rVV10": 51.8, "r²SCAN": 50.1, "PBEsol": 52.0, "LDA": 54.3}, {"member": "n = 2 (Hf30C2O64)", "r²SCAN+rVV10": 50.4, "r²SCAN": 49.0, "PBEsol": 50.7, "LDA": 52.6}, {"member": "n = 4 (Hf28C4O64)", "note": "No value, as the polar phase relaxed to a structure nearer to the tetragonal phase."}], "agreement": {"margin": 0.3, "all methods": {"on_each_member's_sign": {"agree": 3, "disagree": 0}, "on_each_pair's_order": {"agree": 3, "disagree": 0}}, "r²SCAN against r²SCAN+rVV10": {"on_each_member's_sign": {"agree": 3, "disagree": 0}, "on_each_pair's_order": {"agree": 3, "disagree": 0}, "mean_difference": -1.6, "mean_absolute_difference_as_percent_of_the_mean_size": 3.1, "mean_absolute_difference_in_changes_between_members_as_percent_of_their_mean_size": 8.6}, "PBEsol against r²SCAN+rVV10": {"on_each_member's_sign": {"agree": 3, "disagree": 0}, "on_each_pair's_order": {"agree": 3, "disagree": 0}, "mean_difference": 0.333, "mean_absolute_difference_as_percent_of_the_mean_size": 0.6, "mean_absolute_difference_in_changes_between_members_as_percent_of_their_mean_size": 8.6}, "LDA against r²SCAN+rVV10": {"on_each_member's_sign": {"agree": 3, "disagree": 0}, "on_each_pair's_order": {"agree": 3, "disagree": 0}, "mean_difference": 2.57, "mean_absolute_difference_as_percent_of_the_mean_size": 4.9, "mean_absolute_difference_in_changes_between_members_as_percent_of_their_mean_size": 22.9}}}, {"quantity": "the polarisation that reverses across the cation planes, in μC/cm²", "methods_and_checks": ["DFT, from structures that the learned potential PET-MAD proposed. Each semilocal functional has its own relaxations, and any other method is a single point on those of r²SCAN+rVV10. The nearest checks against measurements follow, for r²SCAN+rVV10. The polarisation by the tetragonal route, against spontaneous ones inferred from Y-doped HfO2 films: 12% off on 3 values (mark 20%). This met our marks. That polarisation, against √3 times the remanent one of (111) HfO2 films with Ce, Y or Zr: 2.1 times as large on 5 values (mark 20%); the changes are 46% off; 2 of 2 go the right way. This missed our marks. A remanent value counts only the part of a film that is polar and switches."], "members": [{"member": "n = 0 (Hf32O64)", "r²SCAN+rVV10": 68.2, "r²SCAN": 69.3, "PBEsol": 67.7, "LDA": 67.4}, {"member": "n = 1 (Hf31CO64)", "r²SCAN+rVV10": 70.1, "r²SCAN": 71.2, "PBEsol": 70.0, "LDA": 69.9}, {"member": "n = 2 (Hf30C2O64)", "r²SCAN+rVV10": 72.2, "r²SCAN": 72.7, "PBEsol": 71.9, "LDA": 72.1}, {"member": "n = 4 (Hf28C4O64)", "note": "No value, as the polar phase relaxed to a structure nearer to the tetragonal phase."}], "agreement": {"margin": 0.3, "all methods": {"on_each_member's_sign": {"agree": 3, "disagree": 0}, "on_each_pair's_order": {"agree": 3, "disagree": 0}}, "r²SCAN against r²SCAN+rVV10": {"on_each_member's_sign": {"agree": 3, "disagree": 0}, "on_each_pair's_order": {"agree": 3, "disagree": 0}, "mean_difference": 0.9, "mean_absolute_difference_as_percent_of_the_mean_size": 1.3, "mean_absolute_difference_in_changes_between_members_as_percent_of_their_mean_size": 15.0}, "PBEsol against r²SCAN+rVV10": {"on_each_member's_sign": {"agree": 3, "disagree": 0}, "on_each_pair's_order": {"agree": 3, "disagree": 0}, "mean_difference": -0.3, "mean_absolute_difference_as_percent_of_the_mean_size": 0.4, "mean_absolute_difference_in_changes_between_members_as_percent_of_their_mean_size": 10.0}, "LDA against r²SCAN+rVV10": {"on_each_member's_sign": {"agree": 3, "disagree": 0}, "on_each_pair's_order": {"agree": 3, "disagree": 0}, "mean_difference": -0.367, "mean_absolute_difference_as_percent_of_the_mean_size": 0.5, "mean_absolute_difference_in_changes_between_members_as_percent_of_their_mean_size": 17.5}}}]}